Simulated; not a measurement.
{"formula": "Sr2MgAg4Ge3", "space_group": "P-4m2", "property": "relaxed structure and formation energy", "method": {"name": "r²SCAN", "program": "dft", "known_error": "On alloys and other crystals with few anions or none in our tests, it missed measured formation enthalpies by 0.05 eV per atom and volumes by 1.5% on average. Its competing phases and elements may have used any of our builds. Put on one zero, their energies agreed within 0.13 meV per atom in nine of ten, but about one magnetic run in fifty ended in another state."}, "notes": ["A learned potential took the relaxation's first steps, and DFT finished it. No distortion of lower symmetry was looked for, except any that an order of spins or orbitals brings, so the crystal may be unstable against one.", "The hull is built from a list of measured and predicted phases of these elements, in the same method. Most of those were relaxed by a learned potential and then loosely by DFT, which in a few left the potential's cell as it was.", "In our tests the cohesive energies of 22 transition metals missed by 0.4 eV per atom on average, and a compound carries its elements' errors in proportion.", "The states at the Fermi level are averaged over about 0.1 eV.", "A label such as Ag1 counts that element's sites, in the structure's order.", "The formation energy is relative to fcc Sr (ferromagnetic in r²SCAN, unlike the real metal; the moments lower that metal by about 8 meV per Sr atom), hcp Mg, fcc Ag and diamond Ge.", "Our list of phases has no other structure of this formula, so none was compared."], "values": {"formation_energy_eV_per_atom": -0.309, "energy_above_hull_meV_per_atom": 104, "cohesive_energy_eV_per_atom": 3.15, "band_gap_eV": 0.0, "states_at_fermi_level_per_eV_per_atom": 0.44, "unenhanced_sommerfeld_coefficient_mJ_per_K2_per_mol_of_atoms": 1.04, "density_g_per_cm3": 6.37, "volume_Å3_per_atom": 22.12, "magnetic_order": "none", "dimensions_of_bonding": 3, "is_polar": false, "nearest_neighbours_Å": {"Ag–Ge": 2.57, "Mg–Ag": 2.71, "Sr–Ge": 3.35}, "neighbours": {"Sr": "6 Ge (4 at 3.35 and 2 at 3.69 Å), 8 Ag (4 at 3.44 and 4 at 3.46 Å) and 2 Mg at 3.69 Å [1 more Ge at 4.14 Å]", "Mg": "4 Ag at 2.71 Å, 4 Ge at 3.14 Å and 4 Sr at 3.69 Å [distorted cuboctahedron]", "Ag1 and Ag2": "4 Ge at 2.67 Å, 4 Ag at 3.14 Å and 4 Sr at 3.46 Å", "Ag3": "3 Ge (1 at 2.57 and 2 at 2.71 Å), 2 Mg at 2.71 Å and 4 Sr at 3.44 Å", "Ge1": "4 Ag at 2.71 Å, 4 Mg at 3.14 Å and 4 Sr at 3.69 Å [distorted cuboctahedron]", "Ge2": "5 Ag (1 at 2.57 and 4 at 2.67 Å) and 4 Sr at 3.35 Å"}, "lowest_mixture_of_other_formulas": [{"formula": "Sr2AgGe3", "space_group": "Fmmm", "share_of_atoms": 0.6, "formation_energy_eV_per_atom": -0.6, "structure_is_from": "OQMD"}, {"formula": "MgAg3", "space_group": "Cmcm", "share_of_atoms": 0.4, "formation_energy_eV_per_atom": -0.13, "structure_is_by_analogy": true}], "energy_above_that_mixture_meV_per_atom": 104}, "structure": {"cell": {"a": 4.441, "c": 11.217}, "sites": [["Sr", "2g", 0, 0.5, 0.2632], ["Mg", "1a", 0, 0, 0], ["Ag", "1c", 0.5, 0.5, 0.5], ["Ag", "1d", 0, 0, 0.5], ["Ag", "2g", 0, 0.5, 0.8619], ["Ge", "1b", 0.5, 0.5, 0], ["Ge", "2g", 0, 0.5, 0.6325]], "relaxed_in": "r²SCAN", "before_relaxation": {"source": "a calculated one from the Alexandria database", "space_group": "P-4m2", "cell": {"a": 4.506, "c": 11.215}, "sites": [["Sr", "2g", 0, 0.5, 0.263], ["Mg", "1a", 0, 0, 0], ["Ag", "1c", 0.5, 0.5, 0.5], ["Ag", "1d", 0, 0, 0.5], ["Ag", "2g", 0, 0.5, 0.8627], ["Ge", "1b", 0.5, 0.5, 0], ["Ge", "2g", 0, 0.5, 0.632]]}}, "notes_on_the_results": {"notes": ["No lower state came from starting with parallel or opposed spins."]}, "run_times": {"relaxation_and_ground_state": ["The learned potential PET-MAD, first guess at the structure, which DFT may not use (10 atoms): 32 s on 4 vCPUs (AMD EPYC).", "r²SCAN single point, 10 runs: from 14 s (10 atoms, 144 k-points, light settings) to 3.0 min (20 atoms, 72 k-points, spin-polarised, light settings) on 4 vCPUs, summing to 10 min.", "r²SCAN single point (20 atoms, 72 k-points, spin-polarised, light settings): 64 s on 16 vCPUs (AMD EPYC).", "r²SCAN relaxation (10 atoms, 196 k-points, 5 steps): 11 s on 16 vCPUs (AMD EPYC).", "r²SCAN single point with band energies (10 atoms, 196 k-points, bands at 121 k-points): 15 s on 16 vCPUs (AMD EPYC).", "Together these used 66 vCPU-minutes."]}}